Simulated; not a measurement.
{"series": "Exchange of Cl in SiH3Cl with a co-reactant, in the gas", "what_changes": "the co-reactant", "about": "These values are gathered from the members' own records, and the series may have further members that aren't given here. A pair of members is compared in the methods that have both. The methods disagree on it if two put it in opposite orders, each by more than any stated margin, and it's otherwise too close to tell if one is within that margin. Signs are counted likewise. A percentage is null where the mean size is within the margin. Agreement between methods doesn't show that they're right.", "quantities": [{"quantity": "the reaction's enthalpy at 298 K, in kJ/mol", "methods_and_checks": ["Single points, in Gaussian bases, on PBE0-D3(BJ) structures, with shared vibrational and spin–orbit terms. CCSD(T) is in a triple-zeta basis, with MP2's correction to quadruple zeta. A member may never have been made. The check that follows covers only the members that are marked as within it. On 30 measured exchange enthalpies (nearly all the mean, per ligand, of replacing all of a centre's halides, methyls or hydrides with HF or water), ωB97M-V is off by a mean of 5 kJ/mol (11%), and passes the marks that were set beforehand."], "members": [{"member": "HF, which leaves F on the centre and gives H–Cl", "note": "It's within the check.", "ωB97M-V": -36.3, "PBE0-D3(BJ)": -28.3, "r²SCAN-D4": -36.8, "ωB97M(2)": -37.4, "CCSD(T)": -38.9}, {"member": "NH3, which leaves NH2 on the centre and gives H–Cl", "note": "It's within the check.", "ωB97M-V": 43.7, "PBE0-D3(BJ)": 46.3, "r²SCAN-D4": 45.9, "ωB97M(2)": 42.9, "CCSD(T)": 42.3}, {"member": "H2O, which leaves OH on the centre and gives H–Cl", "note": "It's within the check.", "ωB97M-V": 5.6, "PBE0-D3(BJ)": 11.0, "r²SCAN-D4": 5.8, "ωB97M(2)": 4.3, "CCSD(T)": 3.2}], "agreement": {"margin": 4.0, "all methods": {"on_each_member's_sign": {"agree": 2, "disagree": 0, "too_close_to_tell": 1}, "on_each_pair's_order": {"agree": 3, "disagree": 0}}, "PBE0-D3(BJ) against ωB97M-V": {"on_each_member's_sign": {"agree": 3, "disagree": 0}, "on_each_pair's_order": {"agree": 3, "disagree": 0}, "mean_difference": 5.33, "mean_absolute_difference_as_percent_of_the_mean_size": 18.7, "mean_absolute_difference_in_changes_between_members_as_percent_of_their_mean_size": 6.8}, "r²SCAN-D4 against ωB97M-V": {"on_each_member's_sign": {"agree": 3, "disagree": 0}, "on_each_pair's_order": {"agree": 3, "disagree": 0}, "mean_difference": 0.633, "mean_absolute_difference_as_percent_of_the_mean_size": 3.4, "mean_absolute_difference_in_changes_between_members_as_percent_of_their_mean_size": 3.4}, "ωB97M(2) against ωB97M-V": {"on_each_member's_sign": {"agree": 3, "disagree": 0}, "on_each_pair's_order": {"agree": 3, "disagree": 0}, "mean_difference": -1.07, "mean_absolute_difference_as_percent_of_the_mean_size": 3.7, "mean_absolute_difference_in_changes_between_members_as_percent_of_their_mean_size": 0.6}, "CCSD(T) against ωB97M-V": {"on_each_member's_sign": {"agree": 2, "disagree": 0, "too_close_to_tell": 1}, "on_each_pair's_order": {"agree": 3, "disagree": 0}, "mean_difference": -2.13, "mean_absolute_difference_as_percent_of_the_mean_size": 7.5, "mean_absolute_difference_in_changes_between_members_as_percent_of_their_mean_size": 1.5}}}, {"quantity": "the saddle point's enthalpy over the separate reactants at 298 K, in kJ/mol", "methods_and_checks": ["Single points, in Gaussian bases, on PBE0-D3(BJ) structures, with shared vibrational and spin–orbit terms. CCSD(T) is in a triple-zeta basis, with MP2's correction to quadruple zeta. A member may never have been made. The check that follows covers only the members that are marked as within it. A check on 9 measured activation energies (of β-hydride elimination from alkyls of B, Al and Ga, and of the decay of SiH4, Si2H6 and GeH4) missed its marks, as only 5 gave a saddle in PBE0. With ωB97M-V added for such saddles, 9 of the same cases give one, and ωB97M-V is off by a mean of 10 kJ/mol (6.3%), and most on Si2H6, whose saddle lies under its products. Its changes between like molecules are 83% off, and too few are clear for a verdict. Any complex of the two reactants isn't calculated here. Where a Lewis acid meets a base such as NH3 or H2O, the barrier from their complex can be higher by 100 kJ/mol or more."], "members": [{"member": "HF, which leaves F on the centre and gives H–Cl", "ωB97M-V": 101.8, "PBE0-D3(BJ)": 99.0, "r²SCAN-D4": 90.9, "ωB97M(2)": 110.4, "CCSD(T)": 114.5}, {"member": "NH3, which leaves NH2 on the centre and gives H–Cl", "ωB97M-V": 55.1, "PBE0-D3(BJ)": 47.3, "r²SCAN-D4": 49.2, "ωB97M(2)": 58.4, "CCSD(T)": 61.3}, {"member": "H2O, which leaves OH on the centre and gives H–Cl", "ωB97M-V": 80.2, "PBE0-D3(BJ)": 76.6, "r²SCAN-D4": 74.3, "ωB97M(2)": 86.1, "CCSD(T)": 89.0}], "agreement": {"margin": 4.0, "all methods": {"on_each_member's_sign": {"agree": 3, "disagree": 0}, "on_each_pair's_order": {"agree": 3, "disagree": 0}}, "PBE0-D3(BJ) against ωB97M-V": {"on_each_member's_sign": {"agree": 3, "disagree": 0}, "on_each_pair's_order": {"agree": 3, "disagree": 0}, "mean_difference": -4.73, "mean_absolute_difference_as_percent_of_the_mean_size": 6.0, "mean_absolute_difference_in_changes_between_members_as_percent_of_their_mean_size": 10.7}, "r²SCAN-D4 against ωB97M-V": {"on_each_member's_sign": {"agree": 3, "disagree": 0}, "on_each_pair's_order": {"agree": 3, "disagree": 0}, "mean_difference": -7.57, "mean_absolute_difference_as_percent_of_the_mean_size": 9.6, "mean_absolute_difference_in_changes_between_members_as_percent_of_their_mean_size": 10.7}, "ωB97M(2) against ωB97M-V": {"on_each_member's_sign": {"agree": 3, "disagree": 0}, "on_each_pair's_order": {"agree": 3, "disagree": 0}, "mean_difference": 5.93, "mean_absolute_difference_as_percent_of_the_mean_size": 7.5, "mean_absolute_difference_in_changes_between_members_as_percent_of_their_mean_size": 11.3}, "CCSD(T) against ωB97M-V": {"on_each_member's_sign": {"agree": 3, "disagree": 0}, "on_each_pair's_order": {"agree": 3, "disagree": 0}, "mean_difference": 9.23, "mean_absolute_difference_as_percent_of_the_mean_size": 11.7, "mean_absolute_difference_in_changes_between_members_as_percent_of_their_mean_size": 13.9}}}]}